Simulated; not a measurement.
{"formula": "La5Si3P", "space_group": "P6_3/mcm", "property": "relaxed structure and formation energy", "method": {"name": "r²SCAN", "program": "dft", "known_error": "On alloys and other crystals with few anions or none in our tests, it missed measured formation enthalpies by 0.05 eV per atom and volumes by 1.5% on average. Its competing phases and elements may have used any of our builds. Put on one zero, their energies agreed within 0.13 meV per atom in nine of ten, but about one magnetic run in fifty ended in another state."}, "notes": ["A learned potential took the relaxation's first steps, and DFT finished it. No distortion of lower symmetry was looked for, except any that an order of spins or orbitals brings, so the crystal may be unstable against one.", "The hull is built from a list of measured and predicted phases of these elements, in the same method. Most of those were relaxed by a learned potential and then loosely by DFT, which in a few left the potential's cell as it was.", "A label such as La1 counts that element's sites, in the structure's order.", "The formation energy is relative to double hcp La, diamond Si and black P (measured enthalpies usually start from red P or else from white P, which lies higher).", "Our list of phases has no other structure of this formula, so none was compared."], "caution": "Some of these results are doubtful; see the notes after them.", "structure": {"cell": {"a": 9.097, "c": 7.276}, "sites": [["La", "4d", "1/3", "2/3", 0], ["La", "6g", 0.2464, 0, 0.25], ["Si", "6g", 0.5966, 0, 0.25], ["P", "2b", 0, 0, 0]], "relaxed_in": "r²SCAN", "before_relaxation": {"source": "a guess, made by putting other elements into another crystal's structure, and relaxing or resizing it with learned potentials", "space_group": "P6_3/mcm", "cell": {"a": 9.062, "c": 7.198}, "sites": [["La", "4d", "1/3", "2/3", 0], ["La", "6g", 0.2483, 0, 0.25], ["Si", "6g", 0.596, 0, 0.25], ["P", "2b", 0, 0, 0]]}}, "values": {"formation_energy_eV_per_atom": -0.9, "energy_above_hull_meV_per_atom": 98, "cohesive_energy_eV_per_atom": 5.02, "band_gap_eV": 0.0, "states_at_fermi_level_per_eV_per_atom": 0.06, "unenhanced_sommerfeld_coefficient_mJ_per_K2_per_mol_of_atoms": 0.14, "density_g_per_cm3": 5.16, "volume_Å3_per_atom": 28.97, "magnetic_order": "none", "dimensions_of_bonding": 3, "is_polar": false, "nearest_neighbours_Å": {"La–P": 2.89, "La–Si": 3.19}, "neighbours": {"La1": "6 Si at 3.31 Å and 8 La (2 at 3.64 and 6 at 3.94 Å)", "La2": "2 P at 2.89 Å (78° apart), 5 Si (1 at 3.19, 2 at 3.20 and 2 at 3.91 Å) and 6 La (2 at 3.88 and 4 at 3.94 Å)", "Si": "9 La (7 at 3.19 to 3.31 and 2 at 3.91 Å)", "P": "6 La at 2.89 Å [PLa₆ octahedron, angles 85 to 95°]"}, "lowest_mixture_of_other_formulas": [{"formula": "La4Si3", "space_group": "I-43d", "share_of_atoms": 0.778, "formation_energy_eV_per_atom": -0.762, "structure_is_by_analogy": true}, {"formula": "LaP", "space_group": "Fm-3m", "share_of_atoms": 0.222, "formation_energy_eV_per_atom": -1.823, "structure_is_from": "the Materials Project"}], "energy_above_that_mixture_meV_per_atom": 98}, "notes_on_the_results": {"notes": ["The states at the Fermi level are averaged over about 0.1 eV. Its bands overlap so little that this average may be what gives it most of them, so they and the Sommerfeld coefficient are only rough.", "The relaxed crystal is itself among the listed phases, one built by analogy with a form of La₅Pb₃P.", "No lower state came from starting with parallel spins.", "It has no gap, as the valence and conduction bands overlap, by at least 0.03 eV.", "Its bands, in r²SCAN, touch or overlap only slightly, and that functional can close a real gap."]}, "run_times": {"relaxation_and_ground_state": ["The learned potential PET-MAD, first guess at the structure, which DFT may not use (18 atoms): 9 s on 4 vCPUs (AMD EPYC).", "r²SCAN single point, 4 runs (18 atoms): from 15 s (80 k-points, light settings) to 30 s (36 k-points, spin-polarised) on 4 vCPUs (AMD EPYC), summing to 1.7 min.", "r²SCAN single point (18 atoms, 252 k-points): 15 s on 16 vCPUs (Intel Xeon).", "r²SCAN relaxation, 2 runs (18 atoms): 9 s (80 k-points, 3 steps) and 12 s (4×4×4 k-mesh, 5 steps) on 16 vCPUs (AMD EPYC).", "r²SCAN single point with band energies, 4 runs (18 atoms, 150 k-points): from 12 s (bands at 31 k-points) to 34 s (bands at 151 k-points) on 16 vCPUs (AMD EPYC), summing to 84 s.", "Together these used 39 vCPU-minutes."]}}